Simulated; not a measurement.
{"fragment": "MoO(OH)Cl2", "formula": "MoHO2Cl2", "face": "tetragonal MoSi₂(110)", "about": "Part of a network of reactions for the thermal atomic layer deposition of MoSi2 on itself. The slab was cut from the crystal at rev-vdW-DF2's lattice (a = 3.215, c = 7.867 Å), and is 6.8 Å thick, with its lowest 50% of atoms held and Mo and Si outermost. In rev-vdW-DF2 its surface energy is 8% above that of the lowest face that was tried, (112), at chemical potentials midway between those of the film's equilibria with its two neighbouring solids. In rev-vdW-DF2's tests of this slab with Cl, CO and an adatom, a finer k-mesh than the energies' moved an energy of adsorption by up to 0.005 eV (0.2%), a wider cell (where the site was the same) by 0.007 eV (0.3%), and more held layers by 0.04 eV (2.1%), where the percentages are of those energies' mean size. The film is taken to be this form of the crystal, though it may grow in another, or be amorphous.", "method": "Plane-wave PAW DFT. rev-vdW-DF2 made the structures and vibrations, from starts that learned potentials proposed, and r²SCAN+rVV10, optB88-vdW and RPBE are single points on those structures. optB88-vdW is close kin to rev-vdW-DF2, so their agreement shows little, and RPBE has no dispersion, so it binds large fragments too weakly. A star marks what is adsorbed. Each fragment is alone in its cell on a clean face, where a film that grows is crowded and rough. Energies are electronic, with no zero-point energy unless they say so. The slab is Mo28Si56, with its lowest 42 atoms held, in a cell of 1.25 nm² by 22.5 Å, with a dipole correction. Its k-mesh is 2×2 shifted for structures and 3×3 for energies, which are extrapolated from a Gaussian smearing of 0.2 eV. Each energy had a search for lower electronic states. rev-vdW-DF2's also tested for a magnet, and the other methods have spin only where it found one. Free molecules and solids were relaxed in rev-vdW-DF2 too, in cells and meshes of their own, and each method has one cutoff for them and the slab. Atoms count as bonded within 1.22 times the sum of their covalent radii plus 0.1 Å, and hollows of different stacking aren't told apart. Wavenumbers are with the slab held still, so by the reduced mass the stretch of a bond to one of its atoms is too low, by up to about half where that atom is much the lighter.", "search": "The learned potential PET-MAD relaxed 112 starts, which were made by docking it at random sites. It then tried 96 changes to the lowest. Another learned potential relaxed 144 more starts. DFT relaxed 5 of the proposed structures.", "known_errors": ["Against 9 binding energies of H, O and small molecules on Ru, Rh and Ir, derived from measurements, the mean absolute error was 0.33 eV (29% of the mean size) in rev-vdW-DF2, 0.49 (43%) in r²SCAN+rVV10, 0.33 (29%) in optB88-vdW and 0.29 (25%) in RPBE. In rev-vdW-DF2, all of them were too strong. RPBE's error is mostly that of NH₃ and two alkanes, which it binds too weakly or not at all. In rev-vdW-DF2, 7 differences between them of over 0.2 eV (0.61 on average) were 25% off, and 100% had the right sign. So rev-vdW-DF2 missed our pass mark (0.2 eV and 25%, with differences under 50% off and 85% right in sign). Trends between faces are barely tested. No measured case had a halogen, a precursor or a large ligand, or was on Mo or a compound.", "In all 26 whole reactions that were checked against tabulated enthalpies (of metal halides, carbonyls and RuO₄), all four methods put the way from the gaseous precursor to the film too far uphill, by a mean 1.6 to 1.9 eV a molecule (47% to 57% of the mean size). Their spread doesn't show this error, and how it's shared among the steps is unknown.", "A random 75 early fragments were searched again, about three times as hard and from another seed. In rev-vdW-DF2 that found a state over 0.1 eV lower (3% of a mean formation energy) in 6 of them, by at most 0.8 eV. The larger ones among them had had about 50 to 65 starts on PET-MAD, where later ones have 112."], "first_starts_that_became_something_else_on_PET-MAD": {"MoOCl2* + OH*": 6, "Mo(OH)Cl2* + O*": 4, "MoO(OH)Cl* + Cl*": 1}, "formation_energy_eV": {"reaction": "Mo(solid) + 2 HCl(g) + 2 H2O(g) → MoO(OH)Cl2* + 2.5 H2(g)", "rev-vdW-DF2": -4.41, "r²SCAN+rVV10": -4.5, "optB88-vdW": -4.7, "RPBE": -2.76, "range": "1.94 eV, 47% of their mean size (0.29 eV without RPBE)", "signs": "agree"}, "in_rev-vdW-DF2": {"bonded": "Mo to 2 Mo and 2 Si; Cl to 1 Mo (×2); O to 1 Mo (×2)", "bonds_to_the_slab_Å": {"Mo1–Si(s)": [2.48, 2.51], "Mo1–Mo(s)": [2.88, 3.03], "Cl2–Mo(s)": [2.95], "Cl3–Mo(s)": [2.97], "O4–Mo(s)": [2.18], "O6–Mo(s)": [2.07]}, "own_bonds_Å": {"Mo1–Cl2": 2.44, "Mo1–Cl3": 2.48, "Mo1–O4": 2.1, "O4–H5": 0.97, "Mo1–O6": 1.83}, "bader_charge_e": -1.32, "bader_charges_e": {"Mo1": 1.31, "Cl2": -0.54, "Cl3": -0.56, "O4": -1.15, "H5": 0.57, "O6": -0.93}, "work_function_eV": {"clean": 4.45, "with_it": 4.7}, "d_band_centre_of_the_bonded_atoms_when_clean_eV": -0.11, "largest_move_of_a_slab_atom_Å": 0.17, "wavenumbers_cm-1": "79 94 97 126 136 162 172 206 241 260 270 302 350 375 509 674 756 3669", "poses_and_their_eV_above_it_on_the_structures_mesh": [["Mo to 2 Mo and 2 Si; Cl to 1 Mo (×2); O to 1 Mo (×2)", 0.0], ["Mo to 2 Mo and 2 Si; Cl to 1 Mo (×2); O to 1 Si; O to 1 Mo", 0.13], ["Mo to 2 Mo and 2 Si; Cl to 1 Mo (×2); O to 1 Mo; O to 1 Mo and 1 Si", 0.13], ["Mo to 2 Mo and 2 Si; Cl to 1 Mo (×2); O to 1 Mo", 0.26], ["Mo to 2 Mo and 2 Si; Cl to 1 Mo (×2); O to 1 Si; O to 1 Mo and 1 Si", 0.35]], "structure_Å": "Mo1 0.00 0.00 1.96; Cl2 2.32 -0.57 2.45; Cl3 -2.40 0.34 2.47; O4 -0.46 -2.04 2.18; H5 -1.20 -2.36 2.73; O6 0.27 1.81 2.08; Si(s) 1.29 -0.37 -0.13; Si(s) -1.38 0.15 -0.14; Mo(s) -0.47 -2.28 0.01; Mo(s) 0.38 2.11 0.04; Mo(s) 3.79 -0.82 -0.10; Mo(s) -3.86 0.66 -0.09"}, "run_times": ["a search for a fragment's poses with the learned potential PET-MAD (90 atoms): 996 s on 16 vCPUs (Intel Xeon).", "relaxations with a learned potential, and not DFT (90 atoms): 26 s on one shared H100.", "rev-vdW-DF2 relaxation of a slab, 6 runs (84 to 90 atoms): 23 to 416 s each on 16 vCPUs (AMD EPYC, Intel Xeon).", "rev-vdW-DF2 single point on a slab, with a search for lower electronic states, 3 runs (84 to 90 atoms): 35 to 624 s each on 16 vCPUs (AMD EPYC, Intel Xeon).", "r²SCAN+rVV10 single point on a slab, with a search for lower electronic states, 2 runs (84 to 90 atoms): 230 to 251 s each on 16 vCPUs (Intel Xeon).", "optB88-vdW single point on a slab, with a search for lower electronic states, 2 runs (84 to 90 atoms): 33 to 63 s each on 16 vCPUs (AMD EPYC, Intel Xeon).", "RPBE single point on a slab, with a search for lower electronic states, 2 runs (84 to 90 atoms): 32 to 101 s each on 16 vCPUs (AMD EPYC, Intel Xeon).", "rev-vdW-DF2 force constants of an adsorbate by finite differences in the DFT code (90 atoms): 480 s on 16 vCPUs (AMD EPYC)."]}